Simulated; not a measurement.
{"formula": "ScTiCoNi", "space_group": "F-43m", "property": "orbital make-up of the electronic states", "method": {"name": "r²SCAN, with Löwdin's projections of the states", "program": "our DFT code", "known_error": "In our tests on 61 crystals, our DFT code and VASP agreed within 0.05 eV on a centre and 1 point on a share nine times in ten, but another choice of orbitals often changes a share by 10 to 60% of itself, and typically moves a centre by 0.1 eV, or by 0.3 for an early metal's d and 0.7 for a metal's p."}, "notes": ["Our DFT code projects the states on free atoms' orbitals, made orthogonal by Löwdin's method, and our own script averages over energy, so counts and shares are approximate.", "A shell's centre is the mean energy of the middle 80% of its filled states, over all its element's atoms, and its marks are the means around their 10% and 90% points. Its count includes its share of the bonds, so a formally empty shell has one too.", "Energies are from the Fermi level, and states are counted down to −12 eV, or −17 for Sc 3d and Ti 3d. A shell may have gaps between its marks, so its centre is a mean and needn't be a level. Weight in a distant band can pull a mark far out, and the centre too.", "Densities of states are of both spins, and are converged to about 5%, except beside narrow peaks and in dips. Those at the Fermi level are averaged over about 0.1 eV, so beside a steep edge they take in its tail.", "The rest of the states lies in shells that aren't named, such as most elements' outer s, or in no orbital, as between the atoms. Most metals' empty p shells aren't projected on, so their neighbours' counts and shares take in part of that weight.", "The d shell of Sc is wide enough to take in part of the neighbours' states, so its weight in the filled states and at the Fermi level can be too high.", "The remaining notes are on the crystal's structure and ground state.", "r²SCAN puts the magnetic metals Cr, Fe and Co too low in energy beside many of their compounds, so one that has been made can seem unstable, most of all where that element is among its competing phases.", "r²SCAN can give a metal moments that are too large, or that the real one lacks, and can choose the wrong order."], "caution": "The crystal's structure or ground state is in some doubt; see the notes after the results.", "structure": {"cell": {"a": 6.149}, "sites": [["Sc", "4a", 0, 0, 0], ["Ti", "4b", 0.5, 0.5, 0.5], ["Co", "4c", 0.25, 0.25, 0.25], ["Ni", "4d", 0.75, 0.75, 0.75]], "relaxed_in": "r²SCAN", "starting_structure": "a calculated one from the Alexandria database"}, "values": {"filled_shells": {"Sc 3d": {"electrons_per_atom": 2.0, "centre_eV": -2.44, "lower_mark_eV": -4.2, "upper_mark_eV": -0.7}, "Ti 3d": {"electrons_per_atom": 2.9, "centre_eV": -2.12, "lower_mark_eV": -3.9, "upper_mark_eV": -0.4}, "Co 3d": {"electrons_per_atom": 7.8, "centre_eV": -2.45, "lower_mark_eV": -3.8, "upper_mark_eV": -1.4}, "Ni 3d": {"electrons_per_atom": 8.8, "centre_eV": -2.71, "lower_mark_eV": -3.6, "upper_mark_eV": -1.7}}, "states_at_the_fermi_level_per_eV_per_atom": 0.97, "mean_states_per_eV_per_atom_in_ranges_from_the_fermi_level": {"−1.5 to 0 eV": 0.63, "−0.3 to 0 eV": 0.6, "0 to 0.3 eV": 1.16, "0 to 1.5 eV": 1.31}, "shares_at_the_fermi_level_percent": {"Ti 3d": 31, "Ni 3d": 28, "Sc 3d": 14, "Co 3d": 12, "the rest": 15}, "states_at_the_fermi_level_per_eV_per_atom_of_its_element": {"Sc 3d": 0.55, "Ti 3d": 1.22, "Co 3d": 0.45, "Ni 3d": 1.08}}, "ground_state": {"method": "r²SCAN", "program": "our DFT code", "energy_above_hull_meV_per_atom": 113, "magnetic_order": "ferromagnetic", "kind_of_order_is_decided_in_this_method": false}, "notes_on_the_results": {"notes": ["Within 1.5 eV of the Fermi level the density of states, per eV and atom and averaged over about 0.1 eV, is highest (1.90) at +1.25 eV. Within 1.5 eV of the Fermi level it is lowest (0.41) at −0.35 eV.", "The remaining notes are on the crystal's structure and ground state.", "The magnetic order is undecided, since the lowest states are too close to rank with confidence."]}, "run_times": {"this_property": ["Our DFT code, r²SCAN single point with density of states (4 atoms, 10×10×10 k-mesh, 19×19×19 k-mesh for the density of states, spin-polarised): 1.8 min on 4 vCPUs (Intel Xeon)."]}}